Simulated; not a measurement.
{"material": "amorphous Ge₁₅Se₇₅Te₁₀", "nominal_atomic_percent": {"Ge": 15.0, "Se": 75.0, "Te": 10.0}, "how_its_cells_were_made": "A learned potential (a NEP) cooled 6 melts of about 100 atoms (starting temperature 1200 K) at 0.7 K/ps, under 0.3 GPa, and another, PET-MAD, annealed them. VASP, in r²SCAN+rVV10 without spin, then relaxed each glass's atoms and volume at 0 K. The melts were cooled under a load, which was chosen to bring six trial glasses near their measured densities. So fast a quench leaves more disorder than a real glass has, and the composition may really crystallise or unmix.", "cells": 6, "density": {"method": "The volume that VASP's r²SCAN+rVV10 gave after the learned potential's quench.", "known_error": "It was about 4% under the measured density in 32 chalcogenide glasses and films.", "g_per_cm3": 4.4}, "thermal_conductivity": {"method": "Calculated by the harmonic theory of Allen and Feldman, in r²SCAN+rVV10 without spin, by our plane-wave PAW DFT code. That relaxed each cell's atoms again at its volume, to 0.003 eV/Å, and found its force constants by perturbation theory, at 300 eV and Γ. They were interpolated to 4×4×4 wavevectors, with the long-ranged forces of the Born charges. Those forces are left out in cell 3, where the filled and empty levels at that k-point, which may be a defect's, lie within 0.5 eV, and the levels there are smeared by 0.05 eV. A mode's diffusivity sums its couplings to the others by the heat flux, and we gave that sum's delta function a Gaussian's standard deviation of 0.34 to 0.36 meV, which is four spacings of the lower half of the modes. The modes have Bose–Einstein statistics, and the structure is frozen at every temperature. Anharmonicity, the long free paths of sound waves, any electrons' heat and a film's interfaces are left out.", "known_error": "It usually reads low, and it failed its check on changes. For about 35 chalcogenide glasses and films at room temperature, it gave a median of about 0.75 of the measured value, and 0.6 to 1.15 for eight in ten. Most bulk selenides read about 0.7, as did Ge₂Sb₂Te₅, the best-measured film, while one laboratory's films and two Te-rich glasses mostly read high. It followed the changes among bulk Ge–Ga–Se glasses, but among like tellurides it did worse than assuming none. Other temperatures are unchecked, and many such glasses soften or crystallise below 600 K.", "numerical_tests": "In tests on about ten chalcogenide cells, another k-point moved the value at 300 K by up to 4%, and the recommended 500 eV by about 1% at most. Leaving out the Born charges' forces lowered it by 2 to 6%. VASP's force constants, with our own sum, gave 7% more in one cell. Twice the atoms moved GeSe₂'s by −1 ± 3%.", "cautions": ["Some of these results are doubtful; see the notes after them."], "at_300_k_w_per_m_k": 0.128, "its_standard_error_over_the_cells": 0.002, "by_cell_at_300_k_w_per_m_k": {"1": 0.13, "2": 0.125, "3": 0.129, "4": 0.136, "5": 0.126, "6": 0.124}, "thermal_diffusivity_at_300_k_mm2_per_s": 0.102, "by_temperature_w_per_m_k": {"100 K": 0.119, "150 K": 0.124, "200 K": 0.126, "250 K": 0.128, "300 K": 0.128, "400 K": 0.129, "500 K": 0.129, "600 K": 0.129}, "notes_on_the_results": {"cautions": ["In cell 2, some interpolated modes away from Γ are imaginary, and are left out."]}}, "minimum_thermal_conductivity": {"method": "Cahill and Pohl's formula, for comparison, with the speeds of sound from Voigt's averages of VASP's r²SCAN+rVV10 elastic constants. For those a learned potential proposed how the ions follow a strain.", "known_error": "It reads high. For about 35 chalcogenides, the value at 300 K was a median 1.3 times the measured one, and 1.1 to 2.1 for eight in ten. Such cells' Young's moduli average about 14% under the measured ones, so the speeds are probably a little low.", "longitudinal_and_transverse_speeds_km_per_s": [2.05, 1.09], "at_300_k_w_per_m_k": 0.23, "at_high_temperature_w_per_m_k": 0.24}, "thermodynamics": {"method": "Our harmonic sums over the same r²SCAN+rVV10 modes of our DFT code, at constant volume.", "known_error": "They weren't checked against measurements. They leave out anharmonicity, expansion, the glass transition and the configurational entropy.", "heat_capacity_j_per_g_k": {"100 K": 0.214, "150 K": 0.252, "200 K": 0.27, "250 K": 0.28, "300 K": 0.286, "400 K": 0.292, "500 K": 0.295, "600 K": 0.297}, "vibrational_entropy_at_300_k_j_per_k_and_mole_of_atoms": 43.1, "zero_point_energy_mev_per_atom": 25.5}, "vibrations": {"method": "Our sums over the same harmonic r²SCAN+rVV10 modes and Allen–Feldman diffusivities of our DFT code, with the cells pooled. A participation ratio is 1 where all atoms share a mode's energy equally.", "known_error": "They weren't checked against measurements. In four cells of various glasses, VASP's wavenumbers agreed within about 5 cm⁻¹ (root mean square). So small a cell describes the lowest band poorly, and overstates a localised mode's participation ratio.", "columns": ["per cent of the modes", "their mean diffusivity in mm²/s", "per cent of the conductivity at 300 K", "their mean participation ratio at Γ", "per cent of the infrared intensity at Γ, by the Born charges of cells 1, 2, 4, 5 and 6"], "by_wavenumber_per_cm": {"0 to 20": [3.6, 0.399, 14.7, 0.42, 0.2], "20 to 40": [10.3, 0.249, 26.5, 0.47, 1.0], "40 to 60": [11.4, 0.181, 21.2, 0.44, 2.0], "60 to 80": [11.4, 0.133, 15.6, 0.43, 3.2], "80 to 100": [10.3, 0.096, 10.1, 0.41, 3.9], "100 to 120": [8.5, 0.06, 5.1, 0.32, 3.3], "120 to 140": [5.2, 0.035, 1.8, 0.22, 3.0], "140 to 160": [1.2, 0.007, 0.1, 0.09, 1.7], "160 to 180": [1.1, 0.004, 0.0, 0.05, 1.9], "180 to 200": [5.5, 0.012, 0.6, 0.1, 4.9], "200 to 220": [4.5, 0.009, 0.4, 0.07, 5.7], "220 to 240": [5.3, 0.009, 0.5, 0.07, 8.6], "240 to 260": [6.7, 0.017, 1.0, 0.11, 20.4], "260 to 280": [8.2, 0.019, 1.4, 0.12, 22.2], "280 to 300": [4.6, 0.015, 0.6, 0.09, 12.5], "300 to 320": [2.1, 0.008, 0.1, 0.07, 5.5]}}, "dielectric_response": {"method": "Perturbation theory in r²SCAN+rVV10 by our DFT code, on one shifted k-point, with the ions' part from the harmonic modes at Γ. One soft mode can dominate that part in a cell, so these are medians over cells 1, 2, 4, 5 and 6.", "known_error": "These weren't checked against measurements, and defect levels in a quenched cell's gap can inflate them. In 99 chalcogenide cells the electronic constant was a median 6% above that of a method in VASP, and the static one 9%. In cells 5 and 6, the program warned that the k-points may be too few for this response.", "electronic_dielectric_constant": 7.55, "static_dielectric_constant": 9.77, "mean_born_charges_e": {"Ge": 2.43, "Se": -0.58, "Te": 0.7}}, "run_times": ["r²SCAN+rVV10 relaxation, perturbation theory with a field and Allen–Feldman sums in our DFT code, 5 runs (100 atoms): 1,124 to 1,731 s each on 16 vCPUs (AMD EPYC, Intel Xeon).", "r²SCAN+rVV10 relaxation, perturbation theory and Allen–Feldman sums in our DFT code (100 atoms): 1,091 s on 16 vCPUs (AMD EPYC)."]}